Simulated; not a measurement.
{"formula": "CuHPO3·2H2O", "space_group": "P2_1/c", "property": "altermagnetism and spin splitting", "method": {"name": "r²SCAN+rVV10", "program": "dft", "known_error": "Its classing of a given order agreed with a second analysis for all 137 antiferromagnets in our tests, so it is as sure as the calculated order and structure."}, "notes": ["These values belong to the calculated collinear order, which may well not be the real one, and another order would have others.", "The remaining notes are on the crystal's structure and ground state.", "r²SCAN binds monovalent Cu in oxides too weakly against divalent Cu and the metal, by about 0.1 eV for each Cu atom in our test against measurement. So it makes Cu₂O unstable against CuO and Cu, though the real one is stable.", "Without a U, the gap in r²SCAN+rVV10 of a compound with moments on an open d shell can be several times too narrow.", "r²SCAN+rVV10 can choose the wrong magnetic order, or give one to a crystal that really has none."], "structure": {"cell": {"a": 7.062, "b": 7.198, "c": 8.766, "beta": 110.49}, "sites": [["Cu", "4e", 0.2276, 0.0314, 0.0844], ["H", "4e", 0.1275, 0.5541, 0.9271], ["H", "4e", 0.284, 0.2491, 0.3812], ["H", "4e", 0.3607, 0.5549, 0.2553], ["H", "4e", 0.4182, 0.0816, 0.6413], ["H", "4e", 0.5025, 0.1982, 0.01], ["P", "4e", 0.0859, 0.7126, 0.828], ["O", "4e", 0.0996, 0.6631, 0.6631], ["O", "4e", 0.1303, 0.2255, 0.1963], ["O", "4e", 0.2462, 0.6393, 0.4131], ["O", "4e", 0.3616, 0.2274, -0.0012], ["O", "4e", 0.4685, 0.5236, 0.2147]], "relaxed_in": "r²SCAN+rVV10", "starting_structure": "a measured one from the Crystallography Open Database"}, "values": {"is_altermagnet": false, "largest_spin_moment_within_a_sphere_μB": 0.73, "best_other_order_less_best_altermagnet_meV_per_magnetic_atom": -0.6}, "ground_state": {"method": "r²SCAN+rVV10", "program": "dft", "energy_above_hull_meV_per_atom": 117, "magnetic_order": "antiferromagnetic"}, "notes_on_the_results": {"notes": ["In the calculated order, spins are opposed in all of the Cu–Cu pairs at 3.07 Å. The real crystal's pattern can be another.", "It isn't an altermagnet, since an inversion takes one spin's atoms to the other's, which makes the two spins' bands the same at every k-point. Of the orders that were searched, the best altermagnet lies 0.6 meV per Cu higher. That compares the best order of each sort on the structure and k-points of the search's rougher runs, and so leaves out what each gains by relaxing."]}}